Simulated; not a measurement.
{"formula": "WS2", "space_group": "P-6m2", "property": "point defect", "of": {"defect": "W vacancy", "site": ["W", "2h", "1/3", "2/3", 0.3233]}, "method": {"name": "HSE06 supercell at one k-point, with the atoms held where r²SCAN+rVV10 left them after a search in PBEsol, and corrected for its size", "program": "VASP 6.6.1, with our DFT code for the band gap and the permittivities, our DFT code for the search for higher spins, and pydefect 0.10.1 for the correction"}, "notes": ["Charges from +2 to −4 were calculated, in a supercell of 81 atoms whose images lie 9.5 Å apart. There, at one mean-value k-point, away from Γ, VASP relaxed 46 defect structures with PBEsol, and then, with r²SCAN+rVV10, the best at each charge that the defect held. A relaxation stops, often at its first step in the second functional, once it is predicted to gain under 4 meV more in the first or 8 meV in the second, and that gain is counted. One that runs out of steps may have up to 50 meV left. The size correction (after Kumagai and Oba) uses a static permittivity of 4.8 to 12.9 by axis. Of two sites it is on the one that is lowest at a charge of −4, by 0.17 eV in PBEsol. Its other charges were started only there, and on another site its levels may differ.", "At a charge of −2 or above, the vacancy's holes can bond the anions around it in many ways. So further starting structures brought those anions together, or moved one towards the empty site. The most promising new structures, if any, were also relaxed in r²SCAN+rVV10, and count where it finds them clearly lower. A still lower one isn't ruled out.", "The remaining notes are on the crystal's structure and ground state.", "The gap in r²SCAN+rVV10 is typically 20 to 30% too narrow, by our tests."], "caution": "Some of these results are doubtful; see the notes after them.", "values": {"host_band_gap_eV": 1.68, "stable_charges": null, "transition_levels": [{"charges": "0/-1", "above_valence_band_eV": 0.48, "below_conduction_band_eV": 1.21}, {"charges": "-1/-2", "above_valence_band_eV": null, "below_conduction_band_eV": null}]}, "structure": {"cell": {"a": 3.169, "c": 19.319}, "sites": [["W", "1a", 0, 0, 0], ["W", "2h", "1/3", "2/3", 0.3233], ["S", "2g", 0, 0, 0.2424], ["S", "2g", 0, 0, 0.4042], ["S", "2h", "1/3", "2/3", 0.0809]], "relaxed_in": "r²SCAN+rVV10", "starting_structure": "a calculated one from the Alexandria database"}, "ground_state": {"method": "r²SCAN+rVV10", "program": "our DFT code", "energy_above_hull_meV_per_atom": 8, "magnetic_order": "none"}, "notes_on_the_results": {"notes": ["VASP then ran HSE06 on four of the defect's structures and on the perfect cell, with the atoms held. Those are the states that were stable in r²SCAN or might become so, and the hybrid hasn't tested any other charge. The valence-band top is the perfect cell's highest level, moved by r²SCAN's step from its k-point to the true top, and the gap of 1.7 eV is HSE06's by our DFT code. These values leave out spin–orbit coupling, which narrows the ground state's gap by 0.07 eV.", "A carrier is widely spread in the hybrid. In so small a cell its exchange with itself and the size correction then make its level too deep, so that isn't settled.", "A charge of +1 isn't counted, since its last carriers are probably the band's own, which only so small a cell holds near the defect.", "A hybrid can put a charge's structures and spins in another order than r²SCAN+rVV10 does, and tends to favour bonds between anions. So any other one that r²SCAN+rVV10 had relaxed was to be repeated too, if by r²SCAN+rVV10's differences of energy it would come within 0.2 eV of being stable in HSE06, or within 0.8 eV where it has more such bonds than r²SCAN+rVV10's choice. That added five runs, at a charge of 0, −1 and −2, but none of them changes the stable states.", "The level (+1/0) isn't settled, and came out 0.01 eV above the valence-band top and 1.68 eV below the conduction-band bottom. (0/−1) lies 0.48 eV above the valence-band top and 1.21 eV below the conduction-band bottom.", "At a charge of −2, with two unpaired electrons and 82% of the atoms' spin on six W, its 6 nearest S (at first 2.41 Å away) move by under 0.05 Å on average. At a charge of −1, with one unpaired electron and 75% of the atoms' spin on four W, its 6 nearest S (at first 2.41 Å away) move by up to 0.1 Å outwards and 0.1 Å inwards. At a charge of 0, its 6 nearest S (at first 2.41 Å away) move about 0.05 Å outwards. At a charge of +1, with one unpaired electron and 35% of the atoms' spin on two S, its 6 nearest S (at first 2.41 Å away) move by up to 0.1 Å outwards and 0.2 Å inwards.", "Where a closed shell's last filled and first empty orbitals lay close in energy and were at least partly localised, our DFT code relaxed it in r²SCAN+rVV10 both without spin and as a triplet. For the charge of 0, where they lay 0.31 eV apart, the triplet lies 0.06 eV higher than the closed shell. So the spin at 0 is unsure in r²SCAN+rVV10. Our DFT code then ran HSE06 on both spins, each held at its own structure in r²SCAN+rVV10. In HSE06 the triplet at 0 is 0.06 eV higher than the closed shell. That is too near for HSE06 to settle the spin. No state with opposed spins and no net moment was sought.", "At a charge of +1 a carrier has a wide orbital, which in so small a cell gains up to 0.09 eV too much by exchange with itself, so it may be bound that much less.", "Each charge's spin was chosen at a k-point that splits degenerate levels, and in PBEsol unless another came close there or a triplet was run as above, so a higher one may be the true one.", "The study in r²SCAN has these doubts, which the hybrid hasn't tested. A separate search, for the crystal's doping limits, found this defect lower, with a formation energy at the valence-band top of 6.49 eV at a charge of −3 and 7.41 eV at −4, though perhaps on another site. So a stable charge or a level may be missing or wrong here.", "At some charges this defect may have a lower structure than the one that is described here, on this site or another. So the values that this is likeliest to change aren't given, and the others are for the structures that were found.", "The remaining notes are on the crystal's structure and ground state.", "The crystal lies 8 meV per atom above another structure of this formula, a measured one (COD 9012191) in space group P6_3/mmc."], "on_the_method": {"known_error": "This sort of defect wasn't checked systematically, but donors' levels deeper than 0.1 eV were 0.3 eV from measured ones on average, and anion vacancies' 0.5 eV."}}, "run_times": {"this_property": ["Our DFT code, r²SCAN single point, 2 runs (9 atoms): 6 s (98 k-points) and 12 s (288 k-points) on 4 vCPUs (AMD EPYC).", "Our DFT code, r²SCAN single point with band energies, 3 runs (9 atoms, 98 k-points): from 6 s (bands at 8 k-points) to 14 s (bands at 67 k-points) on 4 vCPUs (AMD EPYC), summing to 29 s.", "Our DFT code, HSE06 single point with band energies (9 atoms, 162 k-points, bands at 2 k-points): 59 s on 16 vCPUs (Intel Xeon).", "Our DFT code, r²SCAN single point with band energies (9 atoms, 162 k-points, bands at 4 k-points): 9 s on 4 vCPUs (Intel Xeon).", "Our DFT code, r²SCAN DFPT Γ-point phonons, permittivity and Born charges with their ground state (9 atoms, 162 k-points, further k-points of its own for the field's response): 32 s on 16 vCPUs (Intel Xeon).", "pydefect, finite-size charge corrections, 46 runs: 2 to 3 s each on 4 vCPUs (Intel Xeon), summing to 96 s.", "Our DFT code, r²SCAN+rVV10 relaxation of a supercell's atoms, to compare its spins, 2 runs (80 atoms, 1 k-point): 80 s (1 step) and 5.6 min (spin-polarised, 3 steps) on 4 vCPUs (Intel Xeon).", "Our DFT code, HSE06 single point of a supercell, to compare its spins, 2 runs (80 atoms, 1 k-point): 2.5 min and 4.8 min (spin-polarised) on 4 vCPUs (Intel Xeon).", "Its runs, timed or not, include those on the perfect crystal, and the semilocal search for the defect's structures."]}}